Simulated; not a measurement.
{"case": "O as an interstitial at the interface of NiGe(101) on Ge(111)", "method": "The results below are calculated by density functional theory, and not measured. Each follows the name of its functional. The learned potential PET-MAD relaxed 318 starting structures. From its lowest, the roomiest holes and displacements of the best, r²SCAN in our DFT code (PAW, 500 eV, Gaussian smearing of 0.1 eV) relaxed 36 to 0.02 eV/Å on a shifted 3×3 k-mesh, and gave the listed sites' values on 6×5. The slab has a dipole correction. Its two ends are held, at the distance that PET-MAD's relaxation or else the clean cell gave, unless r²SCAN's stress across it was over 0.3 GPa and so reset that. HSE06, also in our DFT code, ran on the whole cell at r²SCAN's structures. Its value is its difference from r²SCAN on 2×2, added to r²SCAN's. Taking that on 2×2 with another shift instead moves the energies and shifts that are given by up to 0.04 eV. For 5 of HSE06's sites our DFT code warned that a state with a gap or unpaired electrons might lie lower, which wasn't pursued. Band edges are the bulk crystal's in the same functional, placed in the cell by the potential at its atoms. For the lower density, only each region's lowest site, and any undistorted rival of a distorted one, were relaxed again by r²SCAN in a wider cell, with spin where they had it and values on 3×3. The meshes leave a change of under about 0.03 eV between the densities unresolved. A site has spin only where a moment is given. Nothing has spin–orbit coupling.", "check_against_measurements": "This method failed its check against measurements: r²SCAN missed 14 segregation and partition energies at silicides and germanides by 0.46 eV (root mean square), against 0.28 eV for guessing zero, though nearly all of those rest on one study each and about half weren't at equilibrium. Its shifts at the lowest site missed 22 measured changes in the effective barrier, mostly at unknown densities of dopant, by 0.26 eV, against 0.29 eV for guessing no change, and had the right sign for only 11 of the 15 that were 0.1 eV or more. No measurement tested the segregation energy from the semiconductor's interior, which site is lowest, the barriers themselves, or any value in HSE06 or at the lower density.", "numerical_checks": "In 24 cases at contacts, r²SCAN single points in VASP came within 0.08 eV of our DFT code's for one segregation energy each and any shift, and a finer k-mesh moved those by up to 0.04 eV. A longer search found no lower site for that energy but for a form of Se in Si that only a dense sheet can take. A slab thinner by a fifth moved four dopants' energies at one contact by up to 0.07 eV from the semiconductor's interior and 0.13 eV from the metal's.", "limits": "This is one ordered interface at 0 K, with one dopant atom in each cell. It has no steps, dislocations, vacancies, clusters or second phases, which can dominate a real sample, and nothing tests whether so much of the dopant would dissolve.", "interface": "Calculated figures here are r²SCAN's, unless another method is named. NiGe (MnP type, space group Pnma, with a = 5.31, b = 3.45 and c = 5.80 Å before straining) is laid with its (101) face on Ge(111), and its [1 0 −1] direction along the semiconductor's [1 0 −1]. The semiconductor has r²SCAN's own lattice, and the contact is strained to fit it, by +2.0% along that direction and +0.7% across it. That leaves it under a mean tension of 2.8 GPa, which a relaxed film lacks. That stress lowers a dopant's energy inside the contact by about 0.09 eV for each 5 Å³ that it adds, and does the opposite for one that shrinks the crystal. This orientation was picked because it fits a small cell, and needn't be the one in which a real film grows. The Ge ends in a plane of 4 Ge. The next plane has 4 Ge, and the one over it 4 Ni and 2 Ge. At the interface, 3 Ge lie off the contact's own sites, and are counted with it. The bonds from the semiconductor to the contact, up to 1.2 times the sum of the covalent radii, are 4 Ge–Ge of 2.43 to 2.53 Å. The slab has 30 Å of the semiconductor under 16 Å of the contact. The contact's far face is held on the strained crystal's sites, and is bare. Hydrogen closes every bond of the semiconductor's far face. The learned potential PET-MAD searched over where each crystal ends and how the two lie, with single atoms of Ni and Ge added or removed, and r²SCAN relaxed 10 of its lowest structures. The lowest of those was taken. Short anneals with that potential then found no lower arrangement of the same atoms, and in r²SCAN another is only 0.17 eV higher. The search may have missed a lower structure, and kept only abrupt ones, so any mixing or further reaction of the two crystals is left out. The structure wasn't compared with a measured one.", "definitions": "The segregation energy is that of the cell with O on the lowest site found at the interface, less that with it on the lowest found in one side's interior, both as an interstitial. It is negative where the dopant prefers the interface, which reaches from about 3.3 Å under the boundary to 3.7 Å over it. The boundary is the height at which Ge, below, meets NiGe. The energies in sites count from that lowest site at the interface. Every cell is neutral and has one dopant, so in an interior too the dopants form a sheet. Its carriers can pass to the other side, 1 to 2 nm away, so that reference isn't a bulk crystal's at a set Fermi level. The shift is the doped cell's barrier for electrons less the clean cell's, from the electrostatic potential at the deep atoms of each side, so that it includes any band bending in the first 1 to 2 nm. The barrier for holes changes by as much the other way. A barrier lies between the Fermi level and a band edge of bulk Ge, and is negative where the Fermi level is in that band. O was also tried in place of Ge or Ni, with DFT only where the potential put that near the lowest. Sites that replace different atoms are compared at the chemical potentials that the crystals Ge and NiGe set.", "warnings": ["HSE06 had a coarse k-mesh here, on which other contacts' shifts were up to about 0.1 eV off.", "Some of these results are doubtful; see the notes after them."], "dopant_density_in_1e14_per_cm2": 1.79, "segregation_energy_eV": {"from the interior of Ge": {"r2SCAN": -0.79, "HSE06": -0.65}, "from the interior of NiGe": {"r2SCAN": -1.89, "HSE06": -2.02}}, "electron_barrier_shift_eV": {"r2SCAN": 0.07, "HSE06": 0.09}, "lowest_site_at_the_interface": {"relaxed_in": "r2SCAN", "place": "the interface", "sort": "as an interstitial", "height_over_the_boundary_A": 1.1, "neighbours": "2 Ge at 1.89 to 1.96 Å and 1 Ni at 2.03 Å"}, "partition_energy_eV": {"inside NiGe less inside Ge": {"r2SCAN": 1.1, "HSE06": 1.38}}, "barriers_eV": {"r2SCAN": {"clean": {"for electrons": 0.25, "for holes": 0.11}, "doped": {"for electrons": 0.32, "for holes": 0.04}}, "HSE06": {"clean": {"for electrons": 0.46, "for holes": 0.29}, "doped": {"for electrons": 0.55, "for holes": 0.2}}}, "at_a_lower_density_in_r2SCAN": {"dopant_density_in_1e14_per_cm2": 0.9, "segregation_energy_eV": {"from the interior of Ge": -0.85, "from the interior of NiGe": -1.91}, "electron_barrier_shift_eV": 0.03, "neighbours_at_the_interface": "2 Ge at 1.89 to 1.96 Å and 1 Ni at 2.03 Å"}, "over_all_sorts_of_site_in_r2SCAN": {"lowest_sort": {"at the interface": "in place of Ge", "inside Ge": "as an interstitial", "inside NiGe": "in place of Ni"}, "segregation_energy_eV": {"from the interior of Ge": -0.87, "from the interior of NiGe": -1.76}, "electron_barrier_shift_eV": -0.12}, "sites": [{"relaxed_in": "r2SCAN", "place": "the interior of Ge", "sort": "as an interstitial", "height_over_the_boundary_A": -16.4, "neighbours": "2 Ge at 1.77 Å", "counts_as_the_interface": false, "energy_eV": {"r2SCAN": 0.79, "HSE06": 0.65}}, {"relaxed_in": "r2SCAN", "place": "the interface", "sort": "as an interstitial", "height_over_the_boundary_A": 0.5, "neighbours": "2 Ge at 1.76 to 1.85 Å", "counts_as_the_interface": true, "energy_eV": {"r2SCAN": 0.1}, "electron_barrier_shift_eV": {"r2SCAN": -0.02}}, {"relaxed_in": "r2SCAN", "place": "the first atomic layer of NiGe", "sort": "in place of Ge", "height_over_the_boundary_A": 0.9, "neighbours": "2 Ge at 1.86 to 2.00 Å and 1 Ni at 2.11 Å", "replaces_atom": 87, "counts_as_the_interface": true, "energy_eV": {"r2SCAN": -0.08, "HSE06": -0.19}, "electron_barrier_shift_eV": {"r2SCAN": -0.12, "HSE06": -0.1}}, {"relaxed_in": "r2SCAN", "place": "the interface", "sort": "as an interstitial", "height_over_the_boundary_A": 1.1, "neighbours": "2 Ge at 1.89 to 1.96 Å and 1 Ni at 2.03 Å", "counts_as_the_interface": true, "energy_eV": {"r2SCAN": 0.0, "HSE06": 0.0}, "electron_barrier_shift_eV": {"r2SCAN": 0.07, "HSE06": 0.09}}, {"relaxed_in": "r2SCAN", "place": "the interface", "sort": "as an interstitial", "height_over_the_boundary_A": 1.1, "neighbours": "2 Ge at 1.88 to 1.97 Å and 1 Ni at 2.02 Å", "counts_as_the_interface": true, "energy_eV": {"r2SCAN": 0.09, "HSE06": 0.09}, "electron_barrier_shift_eV": {"r2SCAN": 0.07, "HSE06": 0.09}}, {"relaxed_in": "r2SCAN", "place": "the interface", "sort": "as an interstitial", "height_over_the_boundary_A": 1.6, "neighbours": "2 Ge at 1.86 to 1.91 Å and 1 Ni at 1.93 Å", "counts_as_the_interface": true, "energy_eV": {"r2SCAN": 0.39}, "electron_barrier_shift_eV": {"r2SCAN": -0.04}}, {"relaxed_in": "r2SCAN", "place": "the interior of NiGe", "sort": "as an interstitial", "height_over_the_boundary_A": 6.2, "neighbours": "1 Ge at 1.80 Å and 3 Ni at 1.95 to 2.04 Å", "counts_as_the_interface": false, "energy_eV": {"r2SCAN": 1.89, "HSE06": 2.02}}, {"relaxed_in": "r2SCAN", "place": "the interior of NiGe", "sort": "in place of Ni", "height_over_the_boundary_A": 7.9, "neighbours": "3 Ge at 1.93 to 2.08 Å and 1 Ni at 1.95 Å", "replaces_atom": 134, "moved_off_that_site_A": 1.2, "counts_as_the_interface": false, "energy_eV": {"r2SCAN": 1.68}}], "change_in_an_electrons_potential_energy": {"about": "In r²SCAN, with the dopant on that lowest site: the median over the other atoms in slices of 4 Å, against the deep atoms of Ge.", "height_over_the_boundary_A": [-30, -26, -21, -18, -15, -10, -6, -2, 2, 6, 10, 14, 17], "eV": [0.0, 0.0, 0.0, 0.0, 0.0, 0.01, 0.01, 0.05, -0.09, -0.08, -0.07, -0.07, -0.07]}, "structures": {"about": "Cartesian positions in Å, both relaxed in r²SCAN. The doped one has the lowest site at the interface, and began from PET-MAD's relaxed structure. Atoms count from 1.", "cell": [[0.0, 6.9508, 0.0], [-8.0261, 0.0, 0.0], [0.0, 0.0, 62.732]], "boundary_z": 39.51, "held_atoms": [1, 2, 7, 8, 13, 14, 19, 20, 25, 26, 27, 28, 125, 126, 127, 128, 129, 130, 131, 132, 145, 146, 147, 148, 149, 150, 151, 152], "clean": ["Ge -0.006 2.322 8.041", "Ge -6.026 3.480 8.822", "Ge -6.026 3.482 11.270", "Ge -4.020 4.640 12.090", "Ge -4.020 4.641 14.545", "Ge -2.014 5.799 15.365", "Ge -2.013 5.797 8.042", "Ge -0.006 0.005 8.822", "Ge -0.007 0.007 11.270", "Ge -6.026 1.164 12.090", "Ge -6.027 1.165 14.545", "Ge -4.020 2.323 15.365", "Ge -4.019 2.322 8.041", "Ge -2.013 3.480 8.822", "Ge -2.013 3.482 11.270", "Ge -0.007 4.640 12.090", "Ge -0.007 4.641 14.545", "Ge -6.027 5.799 15.365", "Ge -6.026 5.797 8.043", "Ge -4.019 0.005 8.822", "Ge -4.020 0.007 11.270", "Ge -2.013 1.164 12.090", "Ge -2.014 1.165 14.545", "Ge -0.007 2.323 15.365", "H -0.006 2.323 6.500", "H -2.013 5.798 6.501", "H -4.019 2.323 6.500", "H -6.025 5.798 6.502", "Ge -2.014 5.800 17.823", "Ge -0.008 0.007 18.643", "Ge -0.009 0.008 21.101", "Ge -6.028 1.166 21.921", "Ge -6.029 1.167 24.379", "Ge -4.024 2.325 25.202", "Ge -4.026 2.326 27.661", "Ge -2.019 3.484 28.479", "Ge -2.022 3.485 30.938", "Ge -0.024 4.648 31.765", "Ge -0.035 4.649 34.227", "Ge -6.049 5.809 35.017", "Ge -4.021 2.324 17.822", "Ge -2.015 3.482 18.642", "Ge -2.015 3.483 21.100", "Ge -0.008 4.640 21.918", "Ge -0.008 4.641 24.375", "Ge -6.029 5.799 25.196", "Ge -6.030 5.801 27.653", "Ge -4.020 6.952 28.466", "Ge -4.017 6.949 30.920", "Ge -2.023 1.163 31.747", "Ge -2.025 1.165 34.204", "Ge -8.017 2.300 34.956", "Ge -6.027 5.800 17.823", "Ge -4.021 0.007 18.643", "Ge -4.021 0.008 21.102", "Ge -2.015 1.166 21.922", "Ge -2.016 1.168 24.381", "Ge -0.009 2.325 25.202", "Ge -0.009 2.327 27.662", "Ge -6.031 3.489 28.486", "Ge -6.033 3.493 30.948", "Ge -4.021 4.641 31.777", "Ge -4.027 4.644 34.248", "Ge -2.035 5.823 35.089", "Ge -0.008 2.324 17.822", "Ge -6.027 3.482 18.642", "Ge -6.027 3.483 21.099", "Ge -4.021 4.640 21.920", "Ge -4.022 4.642 24.378", "Ge -2.013 5.799 25.195", "Ge -2.012 5.799 27.651", "Ge -0.009 0.008 28.477", "Ge -0.008 0.012 30.936", "Ge -6.013 1.166 31.733", "Ge -6.000 1.164 34.180", "Ge -4.014 2.322 35.071", "Ge -6.078 5.811 37.467", "Ge -4.112 6.954 38.382", "Ge -7.964 0.063 40.927", "Ge -7.977 2.307 37.386", "Ge -6.030 3.505 38.293", "Ge -6.641 3.555 40.667", "Ge -2.027 5.845 37.581", "Ge -8.029 0.047 38.395", "Ge -4.671 0.061 40.806", "Ge -4.017 2.326 37.555", "Ge -1.082 3.547 40.487", "Ni -2.275 0.048 42.205", "Ni -6.304 1.597 42.041", "Ni -5.006 1.842 44.483", "Ni -0.967 0.069 44.593", "Ge -3.334 0.061 44.388", "Ge -0.701 1.762 42.848", "Ge -3.906 1.905 42.314", "Ge -6.565 0.069 43.839", "Ni -6.703 0.063 46.106", "Ni -2.711 1.747 46.065", "Ge -5.125 1.802 46.818", "Ge -0.359 1.810 46.152", "Ni -2.264 3.545 42.375", "Ni -6.302 5.488 42.055", "Ni -5.013 5.233 44.486", "Ni -0.892 3.533 44.528", "Ge -3.278 3.539 44.563", "Ge -0.687 5.313 42.870", "Ge -3.919 5.167 42.320", "Ge -6.562 3.535 43.627", "Ni -6.707 3.538 46.000", "Ni -2.712 5.328 46.067", "Ge -5.127 5.274 46.819", "Ge -0.361 5.267 46.146", "Ge -1.939 3.469 38.216", "Ni -1.386 1.806 48.410", "Ni -5.403 0.063 48.461", "Ge -7.751 0.062 48.330", "Ge -2.991 0.062 47.696", "Ni -3.100 0.062 49.995", "Ni -7.123 1.804 49.917", "Ni -5.828 1.801 52.296", "Ni -1.772 0.061 52.331", "Ge -4.134 0.062 52.246", "Ge -1.509 1.803 50.728", "Ge -4.775 1.804 50.064", "Ge -7.402 0.062 51.544", "Ni -7.453 0.061 53.860", "Ni -3.458 1.799 53.819", "Ni -2.141 1.799 56.191", "Ni -6.135 0.061 56.232", "Ge -0.462 0.061 56.109", "Ge -5.868 1.799 54.613", "Ge -1.105 1.799 53.941", "Ge -3.726 0.061 55.438", "Ni -1.385 5.270 48.410", "Ni -5.388 3.538 48.443", "Ge -7.731 3.538 48.306", "Ge -2.971 3.538 47.657", "Ni -3.096 3.537 49.983", "Ni -7.122 5.270 49.917", "Ni -5.828 5.273 52.295", "Ni -1.773 3.537 52.336", "Ge -4.132 3.537 52.239", "Ge -1.509 5.271 50.727", "Ge -4.775 5.271 50.064", "Ge -7.409 3.537 51.545", "Ni -7.453 3.537 53.860", "Ni -3.458 5.274 53.819", "Ni -2.141 5.274 56.191", "Ni -6.135 3.537 56.232", "Ge -0.462 3.537 56.109", "Ge -5.868 5.274 54.613", "Ge -1.105 5.274 53.941", "Ge -3.726 3.537 55.438"], "doped": ["Ge -0.006 2.322 7.953", "Ge -6.026 3.480 8.734", "Ge -6.015 3.466 11.182", "Ge -4.007 4.621 12.002", "Ge -3.999 4.609 14.458", "Ge -1.991 5.764 15.279", "Ge -2.013 5.797 7.954", "Ge -0.006 0.005 8.734", "Ge 0.005 -0.009 11.182", "Ge -6.014 1.146 12.003", "Ge -6.005 1.133 14.458", "Ge -3.997 2.289 15.278", "Ge -4.019 2.322 7.953", "Ge -2.012 3.480 8.734", "Ge -2.002 3.466 11.183", "Ge 0.006 4.622 12.002", "Ge 0.015 4.609 14.459", "Ge -6.004 5.764 15.279", "Ge -6.026 5.797 7.955", "Ge -4.019 0.005 8.734", "Ge -4.008 -0.009 11.182", "Ge -2.001 1.146 12.003", "Ge -1.992 1.133 14.458", "Ge 0.016 2.289 15.278", "H -0.006 2.323 6.412", "H -2.013 5.798 6.413", "H -4.019 2.323 6.412", "H -6.025 5.798 6.414", "Ge -1.981 5.751 17.737", "Ge 0.026 -0.044 18.558", "Ge 0.035 -0.056 21.016", "Ge -5.983 1.099 21.836", "Ge -5.974 1.086 24.295", "Ge -3.968 2.242 25.119", "Ge -3.959 2.229 27.579", "Ge -1.948 3.381 28.396", "Ge -1.938 3.364 30.856", "Ge 0.055 4.540 31.684", "Ge 0.057 4.534 34.147", "Ge -5.928 5.665 34.916", "Ge -3.988 2.276 17.736", "Ge -1.980 3.431 18.557", "Ge -1.971 3.418 21.015", "Ge 0.037 4.574 21.833", "Ge 0.046 4.560 24.290", "Ge -5.974 5.716 25.113", "Ge -5.966 5.704 27.572", "Ge -3.953 6.854 28.383", "Ge -3.942 6.836 30.837", "Ge -1.950 1.042 31.681", "Ge -1.950 1.029 34.147", "Ge -7.937 2.185 34.858", "Ge -5.995 5.752 17.737", "Ge -3.986 -0.044 18.558", "Ge -3.977 -0.057 21.016", "Ge -1.970 1.099 21.839", "Ge -1.961 1.087 24.298", "Ge 0.049 2.243 25.116", "Ge 0.059 2.230 27.575", "Ge -5.964 3.390 28.406", "Ge -5.955 3.381 30.869", "Ge -3.932 4.523 31.684", "Ge -3.918 4.507 34.149", "Ge -1.945 5.683 35.051", "Ge 0.025 2.276 17.736", "Ge -5.993 3.431 18.556", "Ge -5.984 3.418 21.014", "Ge -3.977 4.574 21.836", "Ge -3.968 4.561 24.294", "Ge -1.958 5.715 25.111", "Ge -1.948 5.700 27.568", "Ge 0.054 -0.090 28.392", "Ge 0.061 -0.099 30.850", "Ge -5.941 1.047 31.646", "Ge -5.926 1.030 34.091", "Ge -3.953 2.190 34.984", "Ge -5.903 5.630 37.356", "Ge -3.995 6.833 38.338", "Ge -7.642 0.182 40.609", "Ge -7.902 2.191 37.280", "Ge -5.978 3.362 38.281", "Ge -6.783 3.462 40.643", "Ge -1.914 5.678 37.565", "Ge -7.845 -0.110 38.162", "Ge -4.614 0.049 40.794", "Ge -3.973 2.188 37.466", "Ge -1.242 2.908 40.467", "Ni -2.372 0.211 42.168", "Ni -6.348 1.584 42.061", "Ni -5.068 1.859 44.480", "Ni -1.008 -0.003 44.559", "Ge -3.380 0.078 44.359", "Ge -0.697 1.852 43.111", "Ge -4.013 1.992 42.315", "Ge -6.606 0.034 43.827", "Ni -6.726 0.109 46.102", "Ni -2.759 1.751 46.063", "Ge -5.157 1.822 46.820", "Ge -0.413 1.831 46.115", "Ni -2.282 3.534 42.391", "Ni -6.420 5.473 41.988", "Ni -5.040 5.244 44.486", "Ni -0.945 3.714 44.551", "Ge -3.320 3.562 44.566", "Ge -0.775 5.353 42.713", "Ge -3.946 5.168 42.310", "Ge -6.604 3.592 43.614", "Ni -6.735 3.541 46.000", "Ni -2.731 5.349 46.050", "Ge -5.158 5.294 46.814", "Ge -0.361 5.312 46.201", "Ge -1.894 3.281 38.151", "Ni -1.415 1.824 48.405", "Ni -5.424 0.078 48.460", "Ge -7.773 0.083 48.332", "Ge -3.013 0.072 47.692", "Ni -3.120 0.070 49.991", "Ni -7.139 1.816 49.917", "Ni -5.839 1.805 52.294", "Ni -1.783 0.068 52.332", "Ge -4.144 0.065 52.249", "Ge -1.527 1.811 50.726", "Ge -4.789 1.817 50.065", "Ge -7.416 0.069 51.544", "Ni -7.453 0.061 53.860", "Ni -3.458 1.799 53.819", "Ni -2.141 1.799 56.191", "Ni -6.135 0.061 56.232", "Ge -0.462 0.061 56.109", "Ge -5.868 1.799 54.613", "Ge -1.105 1.799 53.941", "Ge -3.726 0.061 55.438", "Ni -1.412 5.287 48.411", "Ni -5.409 3.553 48.444", "Ge -7.753 3.548 48.308", "Ge -2.997 3.554 47.647", "Ni -3.112 3.548 49.974", "Ni -7.138 5.283 49.920", "Ni -5.836 5.280 52.295", "Ni -1.783 3.541 52.337", "Ge -4.141 3.542 52.241", "Ge -1.526 5.280 50.731", "Ge -4.792 5.283 50.063", "Ge -7.420 3.546 51.546", "Ni -7.453 3.537 53.860", "Ni -3.458 5.274 53.819", "Ni -2.141 5.274 56.191", "Ni -6.135 3.537 56.232", "Ge -0.462 3.537 56.109", "Ge -5.868 5.274 54.613", "Ge -1.105 5.274 53.941", "Ge -3.726 3.537 55.438", "O -9.362 0.955 40.591"]}, "notes_on_the_results": {"warnings": ["In r²SCAN the Fermi level of the doped cell lies at or past a band edge of Ge. Carriers then limit the shift, which depends on the method's gap and the slab's thickness.", "Inside NiGe, r²SCAN puts O 0.21 eV lower in place of Ni, so the main value from there isn't counted from its lowest site."]}, "run_times": ["r²SCAN relaxation in our DFT code, 43 runs (152 to 153 atoms): 522 to 1,757 s each on 16 vCPUs (AMD EPYC).", "search of the dopant's sites with the learned potential PET-MAD (152 atoms): 836 s on 16 vCPUs (AMD EPYC).", "r²SCAN single point in our DFT code, 14 runs (2 to 153 atoms): 5 to 219 s each on 16 vCPUs (AMD EPYC).", "r²SCAN single point in our DFT code, 14 runs (152 to 305 atoms): 239 to 1,202 s each on 32 vCPUs (AMD EPYC).", "HSE06 single point in our DFT code, 12 runs (152 to 153 atoms): 239 to 521 s each on 32 vCPUs (AMD EPYC).", "HSE06 single point in our DFT code (2 atoms): 7 s on 16 vCPUs (AMD EPYC).", "r²SCAN relaxation in our DFT code, 4 runs (304 to 305 atoms): 774 to 1,162 s each on 32 vCPUs (AMD EPYC).", "r²SCAN band edges of a bulk crystal in our DFT code, 2 runs (2 atoms): 6 to 7 s each on 16 vCPUs (AMD EPYC).", "HSE06 band edges of a bulk crystal in our DFT code (2 atoms): 9 s on 16 vCPUs (AMD EPYC)."]}